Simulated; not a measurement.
{"formula": "ZnCN2", "space_group": "I-42d", "property": "point defect", "of": {"defect": "N on Zn's site"}, "method": {"name": "r²SCAN supercell at one k-point, searched from several starting structures in PBEsol, corrected for its size, and set against HSE06's band edges, with the energies of the states that are stable or nearly so from a larger supercell of 160 atoms", "program": "VASP 6.6.1, with our DFT code for the band edges and the permittivity, and pydefect 0.10.1 for the correction", "known_error": "This sort of defect wasn't checked systematically, but donors' levels deeper than 0.1 eV were 0.4 eV from measured ones on average, and anion vacancies' 0.6 eV, and localised holes were up to 0.8 eV too deep; formation energies were 0.5 eV off for Schottky and Frenkel pairs, nearly all in halides, and a like calculation of neutral oxygen vacancies was 0.8 eV off; those tests had no larger supercell."}, "notes": ["Charges from +3 to −1 were calculated, in a supercell of 64 atoms whose images lie 10.3 Å apart. There, at one mean-value k-point, away from Γ, VASP relaxed 19 defect structures with PBEsol, and then, with r²SCAN, the best at each charge that the defect held. A relaxation stops, often at its first step in the second functional, once it is predicted to gain under 4 meV more in the first or 8 meV in the second, and that gain is counted. One that runs out of steps may have up to 50 meV left. The size correction (after Kumagai and Oba) uses a static permittivity of 5.7 to 8.7 by axis.", "The remaining notes are on the crystal's structure and ground state.", "The gap in r²SCAN is typically 20 to 30% too narrow, by our tests."], "caution": "Some of these results are doubtful; see the notes after them.", "structure": {"cell": {"a": 8.786, "c": 5.411}, "sites": [["Zn", "8d", 0.0464, 0.25, 0.125], ["C", "8d", 0.5685, 0.25, 0.125], ["N", "16e", 0.0723, 0.6912, 0.4202]], "relaxed_in": "r²SCAN", "starting_structure": "a measured one from the Crystallography Open Database"}, "values": {"host_band_gap_eV": 4.9, "stable_charges": null, "transition_levels": [{"charges": "+1/0", "above_valence_band_eV": null, "below_conduction_band_eV": null}, {"charges": "0/-1", "above_valence_band_eV": 1.63, "below_conduction_band_eV": 3.27, "kind": "hole localised at the defect"}], "formation_energy_with_fermi_level_at_valence_band_top_eV": {"+2": 5.69, "+1": 5.48, "0": 6.02, "-1": 7.64}, "formation_energy_with_fermi_level_in_mid_gap_eV": 5.19, "growth_for_these_energies": {"chemical_potentials_from_elements_at_0_K_eV": {"N": -0.3, "Zn": 0.0}, "in_equilibrium_with": ["elemental C", "elemental Zn"]}, "unpaired_electrons": {"+1": 0, "0": 1, "-1": 0}, "capture_of_a_carrier": {"charge_before": 0, "captures": "electron", "zero_phonon_line_eV": 3.27, "relaxation_energy_eV": 0.59, "mean_phonon_energy_meV": 62, "huang_rhys_factor": 9.5, "classical_barrier_to_nonradiative_capture_eV": 3.03, "emission_peak_if_radiative_eV": 2.68, "emission_width_at_300_K_eV": 0.5}}, "ground_state": {"method": "r²SCAN", "program": "our DFT code", "energy_above_hull_meV_per_atom": 0, "magnetic_order": "none"}, "notes_on_the_results": {"notes": ["Aligned by the mean electrostatic potential, HSE06's valence-band top lies 0.58 eV below r²SCAN's, and its conduction-band bottom 0.44 eV above r²SCAN's, whose gap is 3.89 eV with the supercell's settings. Unless it is said below, a deep level stays put while those edges move, so its depth changes by that edge's shift.", "With r²SCAN, VASP also relaxed the states that are stable or nearly so in a larger supercell, of 160 atoms whose images lie 13.6 Å apart, and corrected them likewise. That changed their energies by −0.01 eV at +2, +0.05 eV at +1, −0.01 eV at 0 with the hole trapped and +0.06 eV at −1. The results include those changes, while the structures, the relaxation that follows a capture and any other state's energy are the first cell's. Counting from the valence-band top, the first cell alone gave (+1/0) unsettled at 0.61 eV; (0/−1) at 1.56 eV.", "The level (+1/0) isn't settled, since if the localised hole comes out too deep, it comes out too near the valence band. The crossing (+1/−1) doesn't depend on that, and lies 1.08 eV above the valence-band top. At the level (0/−1) the hole is localised on and around one N (one with 1 C and 2 Zn neighbours). Its energy is taken from the orbital that it empties, in the distorted cell with that orbital filled, since r²SCAN would spread it out, and moves with the valence-band top from r²SCAN to HSE06.", "At a charge of +1, it has 2 N at 1.30 to 1.33 Å, where Zn had 4 N at 1.98 to 2.03 Å (of which 2 N are now 2.59 to 3.05 Å away), and lies 0.7 Å off the site, and one N atom has moved 1.1 Å off its site. At a charge of −1, it has 1 N at 1.11 Å, where Zn had 4 N at 1.98 to 2.03 Å (of which 3 N are now 2.73 to 3.25 Å away), and lies 1.0 Å off the site, and 2 N atoms have moved 0.9 to 1.1 Å off their sites. At a charge of 0 the defect has the localised hole. 43% of its orbital is on one N, with 42% on another N nearby. The first N's bond to C, of 1.25 Å, shortens by 0.01 Å, and its 2 bonds to Zn, of 1.92 to 1.96 Å, lengthen by between 0.09 and 0.16 Å. At another N, the angle between its two bonds opens from 142° to 153°.", "By these energies the crystal can't form from N₂ at 1000 K and 1 bar (−1.03 eV for N), so the growth that needs the least of that gas is taken, whether or not it is the best.", "At a charge of 0 the defect can capture an electron from the conduction-band bottom, which frees 3.27 eV. The atoms then move, by 3.2 amu^½ Å in mass-weighted distance, and give 0.59 eV to phonons, so the emission peaks at 2.68 eV. Of that relaxation, 0.26 eV is the correction for the cell's size, mostly for the ions' polarisation beyond it. The motion and its forces are only those within the cell. By the forces that set off that motion, the phonons' mean energy is 62 meV, and so the Huang–Rhys factor is 9.5. That makes the band 0.45 eV wide at half its height in the cold, and 0.50 eV at 300 K. The two states' parabolas cross 3.0 eV up, which is the classical barrier to capture without light. Any error in HSE06's gap passes into these energies. Stiff modes rule the phonons' mean energy, so the Huang–Rhys factor is a lower bound. The electron is taken from its band's edge, though by this method it first traps itself in this crystal, by 0.37 eV, which would lower the zero-phonon line by as much. In our tests in GaN, this method's emission peaks were 0.15 to 0.9 eV too low.", "A separate search, for the crystal's doping limits, found this defect lower in the first supercell, with a formation energy at the valence-band top of 16.39 eV at a charge of −3. So which charges are stable isn't settled, nor is any level or energy that this undercuts.", "These numbers aren't settled, and are only for information. The charges that came out stable are +1, 0 and −1. Counted from the valence-band top, the runs put the level (+1/0) at 0.54 eV.", "Only the nearest neighbours are listed, so longer bonds may be left out. HSE06 often makes so wide a gap too narrow, by a few tenths of an eV or, in the widest, by over 2 eV, so levels may lie further from one edge or both than is given, and one just inside the true gap may be missed. The edges' error also passes into the formation energies of charged states, and of those with a shallow or localised carrier.", "The remaining notes are on the crystal's structure and ground state.", "Learned potentials relaxed some other structures of this formula and put them higher, and DFT didn't calculate them, so one may still be lower."]}, "run_times": {"this_property": ["Our DFT code, r²SCAN single point (16 atoms, 45 k-points): 4 s on 4 vCPUs (AMD EPYC).", "Our DFT code, HSE06 single point with band energies (16 atoms, 45 k-points, bands at 4 k-points): 52 s on 16 vCPUs (AMD EPYC).", "Our DFT code, r²SCAN single point with band energies (16 atoms, 6×6×6 k-mesh, bands at 4 k-points): 13 s on 4 vCPUs (AMD EPYC).", "Our DFT code, r²SCAN DFPT Γ-point phonons, permittivity and Born charges with their ground state (16 atoms, 45 k-points, further k-points of its own for the field's response): 22 s on 16 vCPUs (AMD EPYC).", "pydefect, finite-size charge corrections, 32 runs: 2 to 3 s each on 4 vCPUs, summing to 70 s.", "Its runs, timed or not, include those on the perfect crystal, and any on an element, but not those behind its hull of competing phases."]}}